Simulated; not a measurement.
{"formula": "BaZnP2O7", "space_group": "P-1", "property": "Seebeck coefficient against doping and temperature", "of": {"carriers": "electrons"}, "method": {"name": "Boltzmann equation at a constant relaxation time, on r²SCAN's bands with spin–orbit coupling", "program": "The DFT code and BoltzTraP2 26.3.1"}, "notes": ["BoltzTraP2 interpolated the bands from 195 k-points that symmetry leaves distinct, and misses further points near the edges by about 1 meV.", "Each mass is that of one parabolic band with as many electrons and the same conductivity or Seebeck coefficient.", "The values without an axis are for grains of all orientations side by side. In so low a symmetry the axes are the conductivity's principal ones, which are found anew at each doping and temperature.", "While one sign of carrier conducts, the coefficient depends on how the relaxation time changes with energy, and not on its length. The second set of values has scattering in proportion to the density of states, which in doped crystals missed measurements by more, nearly always falling short, and sometimes had the wrong sign.", "The highest power factor is sought among the dopings of 10¹⁷ to 10²¹ per cm³ that give the coefficient the carriers' own sign, and leave the Fermi level within 0.5 eV of the gap.", "Doping only moves the Fermi level in the static crystal's bands, which is crude at 10²¹ per cm³. Phonon drag and polarons are left out, and whether the crystal can be so doped or so heated isn't calculated.", "The remaining notes are on the crystal's structure and ground state.", "The gap in r²SCAN is typically 20 to 30% too narrow, by our tests."], "caution": "Some of these results are doubtful; see the notes after them.", "structure": {"cell": {"a": 5.311, "b": 7.357, "c": 7.595, "alpha": 102.57, "beta": 92.5, "gamma": 94.11}, "sites": [["Ba", "2i", 0.2018, 0.2765, 0.4317], ["Zn", "2i", 0.2007, 0.1119, 0.8946], ["P", "2i", 0.2972, 0.7689, 0.2855], ["P", "2i", 0.2949, 0.6887, 0.8998], ["O", "2i", 0.0677, 0.8857, 0.2974], ["O", "2i", 0.1112, 0.8447, 0.9061], ["O", "2i", 0.2153, 0.5218, 0.7534], ["O", "2i", 0.2702, 0.6275, 0.0901], ["O", "2i", 0.2951, 0.6521, 0.426], ["O", "2i", 0.4315, 0.2311, 0.1031], ["O", "2i", 0.4559, 0.1087, 0.7033]], "relaxed_in": "r²SCAN", "starting_structure": "a measured one from the Crystallography Open Database"}, "values": {"net_doping_per_cm3": [1e+18, 1e+19, 1e+20, 1e+21], "seebeck_coefficient_microvolt_per_K": {"300 K": [-416, -224, -75, null], "600 K": [-507, -311, -134, null], "900 K": [-561, -364, -178, null]}, "seebeck_coefficient_with_scattering_by_density_of_states_microvolt_per_K": {"300 K": [-365, -179, -47, null], "600 K": [-455, -260, -92, null], "900 K": [-506, -310, -128, null]}, "seebeck_coefficient_by_axis_microvolt_per_K": {"best conducting": {"300 K": [-417, -225, -77, null], "600 K": [-510, -314, -138, null], "900 K": [-567, -370, -186, null]}, "second": {"300 K": [-415, -224, -75, null], "600 K": [-507, -311, -135, null], "900 K": [-561, -364, -179, null]}, "third": {"300 K": [-414, -222, -72, null], "600 K": [-502, -306, -128, null], "900 K": [-550, -353, -165, null]}}, "conductivity_over_relaxation_time_1e18_per_ohm_m_s": {"300 K": [0.051, 0.51, 4.8, null], "600 K": [0.049, 0.49, 4.7, null], "900 K": [0.047, 0.47, 4.5, null]}, "conductivity_over_relaxation_time_by_axis_1e18_per_ohm_m_s": {"best conducting": {"300 K": [0.065, 0.64, 6.2, null], "600 K": [0.063, 0.63, 6.1, null], "900 K": [0.061, 0.61, 6.0, null]}, "second": {"300 K": [0.048, 0.48, 4.6, null], "600 K": [0.046, 0.46, 4.4, null], "900 K": [0.044, 0.44, 4.2, null]}, "third": {"300 K": [0.041, 0.4, 3.7, null], "600 K": [0.038, 0.38, 3.5, null], "900 K": [0.035, 0.35, 3.3, null]}}, "fermi_level_above_the_conduction_band_bottom_eV": {"300 K": [-0.06, 0.01, 0.13, null], "600 K": [-0.17, -0.05, 0.12, null], "900 K": [-0.31, -0.13, 0.09, null]}, "conductivity_mass_in_electron_masses": {"300 K": [0.55, 0.55, 0.58, null], "600 K": [0.57, 0.58, 0.6, null], "900 K": [0.6, 0.6, 0.63, null]}, "seebeck_mass_in_electron_masses": {"300 K": [0.55, 0.55, 0.56, null], "600 K": [0.55, 0.56, 0.56, null], "900 K": [0.56, 0.56, 0.57, null]}, "highest_power_factor_over_relaxation_time_1e10_W_per_m_K2_s": {"300 K": 3.1, "600 K": 8.5, "900 K": 15}, "doping_at_that_power_factor_per_cm3": {"300 K": 4e+19, "600 K": 1e+20, "900 K": 2e+20}, "seebeck_coefficient_at_that_power_factor_microvolt_per_K": {"300 K": -129, "600 K": -134, "900 K": -141}, "gap_of_these_bands_eV": 5.26}, "ground_state": {"method": "r²SCAN", "program": "dft", "energy_above_hull_meV_per_atom": 0, "magnetic_order": "none"}, "notes_on_the_results": {"notes": ["The bands have a gap of 5.26 eV, against a gap of 5.26 eV without spin–orbit coupling.", "Within 0.3 eV of their bottom, the conduction bands have minima at Γ (one valley).", "A null Seebeck coefficient at one doping is where the Fermi level would lie over 0.5 eV beyond the gap, which wasn't calculated."], "on_the_method": {"known_error": "In our only tests with gaps over 1 eV in r²SCAN, on three oxides and TiCoSb, whose gaps reach 2.2 eV, it fell short of all 14 measured coefficients, typically by a third."}}, "run_times": {"this_property": ["r²SCAN+SOC single point with band energies, 3 runs (22 atoms, 36 k-points): from 47 s (bands at 71 k-points) to 61 s (bands at 86 k-points) on 16 vCPUs (AMD EPYC), summing to 2.6 min.", "BoltzTraP2, band interpolation and Boltzmann transport (22 atoms, 14 bands, 195 irreducible k-points): 8 s on 4 vCPUs (AMD EPYC).", "BoltzTraP2, band interpolation and search for valleys (22 atoms, 14 bands, 195 irreducible k-points): 4 s on 4 vCPUs (AMD EPYC).", "Together these used 42 vCPU-minutes."]}}